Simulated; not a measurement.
{"material": "ScPt on Ge(110)", "family": "metallic compounds on silicon and germanium", "design": {"semiconductor": "Ge", "face": "(110)", "contact": "ScPt"}, "name": "ScPt on Ge(110)", "semiconductor": "Ge", "semiconductor_face": "(110)", "contact": "ScPt", "contact_structure": "relaxed from COD 1523662", "contact_space_group": "Pm-3m", "spin": "none, so any magnetic order is left out", "terminating_element": null, "segregated_element": null, "method": "Periodic cells of alternating semiconductor and contact, each with two interfaces and its own orientation of the contact, which takes the strain. The learned potential PET-MAD chose each cell's endings and arrangement. Our DFT code then relaxed all but the semiconductor's middle in r²SCAN (PAW, 480 eV). A barrier joins r²SCAN's Fermi level to the bulk's HSE06 band edges through the electrostatic potential in that middle, with spin–orbit coupling in the valence edge. It and the interface energy are means of the cell's two interfaces. The interface energy is against the bulk semiconductor and the strained contact, whose strain energy is the learned potential's, at the chemical potentials given, which are in the middle of any range that is left free, and against the pure element for any added atoms. That with no reservoir has each cell at the potentials that favour it least, of those that the two crystals allow. A relaxation has settled once its forces are under 0.12 eV/Å and the next step promises under 0.03 eV, or once they are under 0.35 eV/Å and two steps have gained under 0.03 eV.", "check_against_measurements": {"summary": "This method failed its comparison with measurements on such contacts. Against published barriers of 12 compound contacts on Si and Ge, half of them sputtered nitrides and most with one reading, it was 0.30 eV off (root mean square). The difference between two contacts was 0.36 eV off, which is worse than the 0.26 eV of predicting none, and had the right sign in only 7 of 18 pairs that differ by 0.2 eV or more. Three of the nitrides, including the worst miss, had an amorphous layer at the interface, which the calculation lacks, but it fails without them too. SiGe and interface energies are unchecked. So these values are this method's, and aren't known to be a real contact's.", "properties": {}}, "known_limit": "In the comparison with measurements, six of the seven contacts on Ge whose electron barriers were calculated under 0.35 eV measure 0.49 to 0.60 eV. So a low calculated electron barrier on Ge, or a high one for holes, is probably not a real contact's.", "notes": ["every interface is clean and at 0 K; the search lets the outer 3 to 4 Å of each crystal mix, which for a reactive metal can take up most or all of the contact, as that may be only 11 Å thick", "the search is short and can miss the lowest arrangement, and the barriers have no image lowering or band bending", "the k-mesh is shifted to leave out the zone's centre, so states at a band's very edge aren't sampled; a negative barrier means that the Fermi level lies in the band, and its size is rough", "VASP supplied the band edges' small steps from the k-mesh to the true extrema, and the spin–orbit shift"], "electron_barrier_eV": 0.46, "hole_barrier_eV": 0.2, "hse06_band_gap_eV": 0.65, "interface_energy_J_per_m2": 0.41, "interface_energy_with_no_reservoir_J_per_m2": 0.87, "values_are": "means over the cells", "cells_without_a_result": 0, "barrier_standard_error_eV": 0.1, "barrier_standard_error_is": "from the 0.14 eV by which such a contact's cells usually scatter", "chemical_potentials_against_the_elements_eV": {"Ge": 0.0, "Sc": -1.32, "Pt": -1.32}, "cells": [{"contact_face": "(110)", "contact_strains_percent": [-0.2, -0.2], "area_angstrom2": 45.6, "formula": "Ge52Pt18Sc18", "electron_barrier_eV": 0.45, "hole_barrier_eV": 0.2, "interface_energy_J_per_m2": 0.31, "k_mesh": [6, 4, 1], "largest_force_eV_per_angstrom": 0.075, "relaxation_settled": true, "thickest_mixed_layer_angstrom": 0.0, "contact_atoms": 36, "contact_atoms_over_3.6_angstrom_from_the_semiconductors": 24, "structure_from_the_learned_potential": {"lattice_angstrom": [[0.0, 5.676, 0.0], [-8.027, 0.0, 0.0], [-1.337, 1.854, 40.24]], "species": ["Sc", "Sc", "Sc", "Pt", "Pt", "Pt", "Pt", "Pt", "Pt", "Sc", "Sc", "Sc", "Ge", "Ge", "Ge", "Ge", "Ge", "Ge", "Ge", "Ge", "Ge", "Ge", "Ge", "Ge", "Ge", "Ge", "Ge", "Ge", "Ge", "Ge", "Ge", "Ge", "Ge", "Ge", "Ge", "Ge", "Ge", "Ge", "Ge", "Ge", "Ge", "Ge", "Ge", "Ge", "Ge", "Ge", "Ge", "Ge", "Ge", "Ge", "Ge", "Ge", "Ge", "Ge", "Ge", "Ge", "Ge", "Ge", "Ge", "Ge", "Ge", "Ge", "Ge", "Ge", "Sc", "Sc", "Sc", "Pt", "Pt", "Pt", "Pt", "Pt", "Pt", "Sc", "Sc", "Sc", "Sc", "Pt", "Sc", "Pt", "Sc", "Pt", "Sc", "Pt", "Sc", "Pt", "Sc", "Pt"], "cartesian_positions_angstrom": [[-4.32, 2.676, -16.708], [-7.017, 0.719, -16.681], [-1.687, 4.436, -16.694], [-7.017, 3.566, -16.585], [-1.693, 1.539, -16.405], [-4.304, 5.563, -16.412], [-3.006, 3.547, -14.535], [-0.414, 5.372, -14.5], [-5.586, 1.739, -14.514], [-5.757, 4.637, -14.217], [-0.247, 2.47, -14.212], [-3.0, 0.712, -14.031], [-0.036, 4.395, -12.176], [-5.968, 2.708, -12.178], [-2.029, 2.791, -12.088], [-3.978, 4.32, -12.09], [-6.011, 1.415, -10.07], [-0.001, 5.684, -10.066], [-2.012, 1.426, -10.032], [-4.003, 5.671, -10.026], [-6.02, 2.833, -8.047], [0.003, 4.261, -8.046], [-2.004, 2.837, -8.024], [-4.013, 4.256, -8.022], [-6.02, 1.419, -6.02], [-2.007, 1.419, -6.02], [-4.013, 0.0, -6.02], [0.0, 0.0, -6.02], [-4.013, 4.257, -4.013], [0.0, 4.257, -4.013], [-2.007, 2.838, -4.013], [-6.02, 2.838, -4.013], [-2.007, 1.419, -2.007], [-6.02, 1.419, -2.007], [0.0, 0.0, -2.007], [-4.013, 0.0, -2.007], [0.0, 4.257, 0.0], [-4.013, 4.257, 0.0], [-6.02, 2.838, 0.0], [-2.007, 2.838, 0.0], [-6.02, 1.419, 2.007], [-2.007, 1.419, 2.007], [-4.013, 0.0, 2.007], [0.0, 0.0, 2.007], [-4.013, 4.257, 4.013], [0.0, 4.257, 4.013], [-2.007, 2.838, 4.013], [-6.02, 2.838, 4.013], [-2.007, 1.419, 6.02], [-6.02, 1.419, 6.02], [0.0, 0.0, 6.02], [-4.013, 0.0, 6.02], [-4.017, 4.256, 8.021], [-2.008, 2.839, 8.021], [-0.001, 4.262, 8.046], [-6.024, 2.835, 8.043], [-4.01, 5.669, 10.027], [-2.017, 1.422, 10.025], [-0.007, 5.682, 10.066], [-6.017, 1.412, 10.06], [-3.987, 4.305, 12.08], [-2.034, 2.784, 12.077], [-0.045, 4.388, 12.17], [-5.978, 2.7, 12.166], [-3.01, 0.704, 14.025], [-0.258, 2.453, 14.206], [-5.767, 4.62, 14.21], [-0.425, 5.356, 14.504], [-5.605, 1.721, 14.492], [-3.005, 3.537, 14.521], [-4.311, 5.552, 16.393], [-1.706, 1.53, 16.405], [-7.028, 3.519, 16.576], [-1.695, 4.416, 16.696], [-7.024, 0.691, 16.674], [-4.329, 2.654, 16.685], [-3.006, 0.681, 18.858], [-3.012, 3.473, 19.117], [-0.353, 2.561, 18.906], [-0.321, 5.416, 19.056], [-5.673, 4.508, 18.894], [-5.7, 1.701, 19.032], [-1.688, 4.442, 21.338], [-1.668, 1.582, 21.204], [-7.009, 0.714, 21.325], [-7.042, 3.543, 21.181], [-4.354, 2.597, 21.372], [-4.349, 5.489, 21.114]]}, "structure_relaxed_in_r2scan": {"lattice_angstrom": [[0.0, 5.676, 0.0], [-8.027, 0.0, 0.0], [-1.462, 2.111, 40.157]], "species": ["Sc", "Sc", "Sc", "Pt", "Pt", "Pt", "Pt", "Pt", "Pt", "Sc", "Sc", "Sc", "Ge", "Ge", "Ge", "Ge", "Ge", "Ge", "Ge", "Ge", "Ge", "Ge", "Ge", "Ge", "Ge", "Ge", "Ge", "Ge", "Ge", "Ge", "Ge", "Ge", "Ge", "Ge", "Ge", "Ge", "Ge", "Ge", "Ge", "Ge", "Ge", "Ge", "Ge", "Ge", "Ge", "Ge", "Ge", "Ge", "Ge", "Ge", "Ge", "Ge", "Ge", "Ge", "Ge", "Ge", "Ge", "Ge", "Ge", "Ge", "Ge", "Ge", "Ge", "Ge", "Sc", "Sc", "Sc", "Pt", "Pt", "Pt", "Pt", "Pt", "Pt", "Sc", "Sc", "Sc", "Sc", "Pt", "Sc", "Pt", "Sc", "Pt", "Sc", "Pt", "Sc", "Pt", "Sc", "Pt"], "cartesian_positions_angstrom": [[-4.298, 2.583, -16.625], [-6.978, 0.62, -16.63], [-1.644, 4.383, -16.64], [-7.006, 3.47, -16.565], [-1.629, 1.512, -16.472], [-4.306, 5.482, -16.451], [-2.998, 3.544, -14.477], [-0.432, 5.389, -14.447], [-5.563, 1.649, -14.429], [-5.75, 4.603, -14.222], [-0.229, 2.418, -14.21], [-2.995, 0.687, -14.073], [-0.043, 4.358, -12.16], [-5.959, 2.726, -12.148], [-2.047, 2.796, -12.078], [-3.991, 4.341, -12.054], [-6.029, 1.428, -10.054], [-0.004, 5.673, -10.072], [-2.017, 1.413, -10.031], [-4.024, 5.686, -10.007], [-6.03, 2.841, -8.037], [-0.003, 4.266, -8.042], [-2.005, 2.84, -8.031], [-4.018, 4.254, -8.018], [-6.02, 1.419, -6.02], [-2.007, 1.419, -6.02], [-4.013, 0.0, -6.02], [0.0, 0.0, -6.02], [-4.013, 4.257, -4.013], [0.0, 4.257, -4.013], [-2.007, 2.838, -4.013], [-6.02, 2.838, -4.013], [-2.007, 1.419, -2.007], [-6.02, 1.419, -2.007], [0.0, 0.0, -2.007], [-4.013, 0.0, -2.007], [0.0, 4.257, 0.0], [-4.013, 4.257, 0.0], [-6.02, 2.838, 0.0], [-2.007, 2.838, 0.0], [-6.02, 1.419, 2.007], [-2.007, 1.419, 2.007], [-4.013, 0.0, 2.007], [0.0, 0.0, 2.007], [-4.013, 4.257, 4.013], [0.0, 4.257, 4.013], [-2.007, 2.838, 4.013], [-6.02, 2.838, 4.013], [-2.007, 1.419, 6.02], [-6.02, 1.419, 6.02], [0.0, 0.0, 6.02], [-4.013, 0.0, 6.02], [-4.012, 4.25, 8.03], [-1.998, 2.836, 8.02], [0.012, 4.25, 8.037], [-6.015, 2.825, 8.044], [-3.998, 5.672, 10.032], [-1.992, 1.404, 10.009], [0.013, 5.659, 10.058], [-6.011, 1.413, 10.072], [-3.964, 4.295, 12.083], [-2.024, 2.743, 12.061], [-0.056, 4.356, 12.154], [-5.965, 2.725, 12.161], [-3.022, 0.717, 14.08], [-0.259, 2.468, 14.228], [-5.781, 4.654, 14.208], [-0.456, 5.428, 14.436], [-5.585, 1.694, 14.452], [-3.005, 3.535, 14.49], [-4.384, 5.549, 16.458], [-1.692, 1.59, 16.469], [-7.023, 3.586, 16.574], [-1.693, 4.476, 16.642], [-7.04, 0.743, 16.638], [-4.346, 2.658, 16.644], [-3.034, 0.728, 18.881], [-3.008, 3.561, 18.977], [-0.352, 2.62, 18.89], [-0.343, 5.448, 18.965], [-5.696, 4.542, 18.888], [-5.708, 1.699, 19.024], [-1.719, 4.539, 21.281], [-1.682, 1.673, 21.136], [-7.048, 0.792, 21.281], [-7.051, 3.626, 21.216], [-4.38, 2.662, 21.286], [-4.381, 5.47, 21.191]]}}, {"contact_face": "(100)", "contact_strains_percent": [5.8, -0.2], "area_angstrom2": 68.3, "formula": "Ge78Pt30Sc24", "electron_barrier_eV": 0.46, "hole_barrier_eV": 0.19, "interface_energy_J_per_m2": 0.5, "k_mesh": [4, 4, 1], "largest_force_eV_per_angstrom": 0.095, "relaxation_settled": true, "thickest_mixed_layer_angstrom": 0.0, "contact_atoms": 54, "contact_atoms_over_3.6_angstrom_from_the_semiconductors": 30, "structure_from_the_learned_potential": {"lattice_angstrom": [[4.013, 5.676, 0.0], [-8.027, 5.676, 0.0], [-2.0, 2.824, 39.684]], "species": ["Pt", "Pt", "Pt", "Pt", "Pt", "Pt", "Sc", "Sc", "Sc", "Sc", "Sc", "Sc", "Pt", "Pt", "Pt", "Pt", "Pt", "Pt", "Ge", "Ge", "Ge", "Ge", "Ge", "Ge", "Ge", "Ge", "Ge", "Ge", "Ge", "Ge", "Ge", "Ge", "Ge", "Ge", "Ge", "Ge", "Ge", "Ge", "Ge", "Ge", "Ge", "Ge", "Ge", "Ge", "Ge", "Ge", "Ge", "Ge", "Ge", "Ge", "Ge", "Ge", "Ge", "Ge", "Ge", "Ge", "Ge", "Ge", "Ge", "Ge", "Ge", "Ge", "Ge", "Ge", "Ge", "Ge", "Ge", "Ge", "Ge", "Ge", "Ge", "Ge", "Ge", "Ge", "Ge", "Ge", "Ge", "Ge", "Ge", "Ge", "Ge", "Ge", "Ge", "Ge", "Ge", "Ge", "Ge", "Ge", "Ge", "Ge", "Ge", "Ge", "Ge", "Ge", "Ge", "Ge", "Pt", "Pt", "Pt", "Pt", "Pt", "Pt", "Sc", "Sc", "Sc", "Sc", "Sc", "Sc", "Pt", "Pt", "Pt", "Pt", "Pt", "Pt", "Sc", "Sc", "Sc", "Sc", "Sc", "Sc", "Pt", "Pt", "Pt", "Pt", "Pt", "Pt", "Sc", "Sc", "Sc", "Sc", "Sc", "Sc"], "cartesian_positions_angstrom": [[-6.01, 5.129, -16.845], [-4.022, 7.663, -16.846], [1.231, 4.216, -16.541], [-1.259, 5.988, -16.657], [-0.751, 1.12, -16.653], [-3.244, 2.883, -16.54], [-1.757, 8.374, -15.275], [-4.26, 10.083, -15.278], [-3.641, 5.33, -15.26], [-6.387, 7.451, -15.254], [-1.006, 3.549, -14.776], [1.006, 6.386, -14.701], [-4.102, 7.58, -13.723], [-5.922, 5.201, -13.723], [-1.608, 6.236, -13.649], [-0.39, 0.868, -13.646], [-3.927, 3.085, -13.413], [1.929, 4.014, -13.411], [-3.637, 5.307, -12.418], [-6.394, 7.47, -12.414], [-0.219, 4.648, -12.31], [-1.777, 2.459, -12.31], [-2.046, 8.33, -12.213], [-3.964, 10.119, -12.217], [-0.029, 5.725, -10.084], [2.043, 7.053, -10.086], [-6.085, 6.985, -10.012], [-3.942, 5.793, -10.013], [-1.968, 7.244, -9.962], [-4.043, 11.209, -9.965], [-1.988, 2.813, -8.073], [-0.018, 4.284, -8.075], [1.956, 2.82, -8.056], [-3.962, 4.279, -8.056], [-1.975, 8.581, -7.966], [-4.044, 9.87, -7.97], [-2.007, 7.095, -6.02], [-6.02, 7.095, -6.02], [2.007, 7.095, -6.02], [-4.013, 5.676, -6.02], [-8.027, 5.676, -6.02], [0.0, 5.676, -6.02], [-4.013, 4.257, -4.013], [-4.013, 9.932, -4.013], [0.0, 4.257, -4.013], [-2.007, 8.514, -4.013], [-6.02, 8.514, -4.013], [-2.007, 2.838, -4.013], [-2.007, 7.095, -2.007], [-6.02, 7.095, -2.007], [2.007, 7.095, -2.007], [-4.013, 5.676, -2.007], [-8.027, 5.676, -2.007], [0.0, 5.676, -2.007], [-4.013, 4.257, 0.0], [-4.013, 9.932, 0.0], [0.0, 4.257, 0.0], [-2.007, 8.514, 0.0], [-6.02, 8.514, 0.0], [-2.007, 2.838, 0.0], [-2.007, 7.095, 2.007], [-6.02, 7.095, 2.007], [2.007, 7.095, 2.007], [-4.013, 5.676, 2.007], [-8.027, 5.676, 2.007], [0.0, 5.676, 2.007], [-4.013, 4.257, 4.013], [-4.013, 9.932, 4.013], [0.0, 4.257, 4.013], [-2.007, 8.514, 4.013], [-6.02, 8.514, 4.013], [-2.007, 2.838, 4.013], [-2.007, 7.095, 6.02], [-6.02, 7.095, 6.02], [2.007, 7.095, 6.02], [-4.013, 5.676, 6.02], [-8.027, 5.676, 6.02], [0.0, 5.676, 6.02], [-0.035, 4.189, 7.965], [2.037, 2.904, 7.966], [-3.963, 9.952, 8.052], [-2.063, 2.818, 8.054], [-4.036, 4.284, 8.073], [-1.99, 8.487, 8.07], [-0.034, 5.528, 9.958], [-5.986, 7.241, 9.961], [-7.96, 5.79, 10.006], [1.937, 6.98, 10.007], [-1.972, 7.046, 10.078], [-4.046, 5.722, 10.082], [0.037, 4.439, 12.211], [-6.065, 8.327, 12.214], [-1.779, 8.124, 12.301], [-4.234, 4.637, 12.303], [-3.638, 10.973, 12.407], [-2.379, 1.783, 12.411], [-2.092, 4.004, 13.413], [-3.927, 8.752, 13.405], [-0.392, 6.535, 13.644], [-5.625, 6.224, 13.642], [2.102, 5.188, 13.706], [-0.093, 1.892, 13.71], [-3.009, 6.377, 14.7], [-1.007, 9.213, 14.77], [-2.371, 1.759, 15.254], [-3.646, 10.998, 15.253], [-0.248, 4.398, 15.273], [-5.769, 8.36, 15.271], [-3.242, 8.556, 16.538], [-2.78, 4.204, 16.535], [-0.75, 6.789, 16.646], [-5.274, 5.97, 16.644], [2.015, 5.108, 16.843], [-0.005, 1.978, 16.847], [1.627, 7.394, 18.313], [-3.633, 11.037, 18.312], [-1.004, 9.217, 18.096], [-0.362, 4.483, 18.289], [-5.654, 8.274, 18.287], [-3.009, 6.378, 18.221], [-2.718, 4.062, 19.892], [0.006, 2.125, 19.844], [-5.303, 5.861, 19.786], [-0.713, 6.901, 19.787], [2.008, 4.957, 19.842], [-3.295, 8.698, 19.897], [1.652, 7.319, 21.39], [-3.644, 11.113, 21.391], [-0.997, 9.213, 21.453], [-0.378, 4.56, 21.37], [-5.635, 8.201, 21.366], [-3.009, 6.376, 21.582]]}, "structure_relaxed_in_r2scan": {"lattice_angstrom": [[4.013, 5.676, 0.0], [-8.027, 5.676, 0.0], [-2.005, 2.826, 39.582]], "species": ["Pt", "Pt", "Pt", "Pt", "Pt", "Pt", "Sc", "Sc", "Sc", "Sc", "Sc", "Sc", "Pt", "Pt", "Pt", "Pt", "Pt", "Pt", "Ge", "Ge", "Ge", "Ge", "Ge", "Ge", "Ge", "Ge", "Ge", "Ge", "Ge", "Ge", "Ge", "Ge", "Ge", "Ge", "Ge", "Ge", "Ge", "Ge", "Ge", "Ge", "Ge", "Ge", "Ge", "Ge", "Ge", "Ge", "Ge", "Ge", "Ge", "Ge", "Ge", "Ge", "Ge", "Ge", "Ge", "Ge", "Ge", "Ge", "Ge", "Ge", "Ge", "Ge", "Ge", "Ge", "Ge", "Ge", "Ge", "Ge", "Ge", "Ge", "Ge", "Ge", "Ge", "Ge", "Ge", "Ge", "Ge", "Ge", "Ge", "Ge", "Ge", "Ge", "Ge", "Ge", "Ge", "Ge", "Ge", "Ge", "Ge", "Ge", "Ge", "Ge", "Ge", "Ge", "Ge", "Ge", "Pt", "Pt", "Pt", "Pt", "Pt", "Pt", "Sc", "Sc", "Sc", "Sc", "Sc", "Sc", "Pt", "Pt", "Pt", "Pt", "Pt", "Pt", "Sc", "Sc", "Sc", "Sc", "Sc", "Sc", "Pt", "Pt", "Pt", "Pt", "Pt", "Pt", "Sc", "Sc", "Sc", "Sc", "Sc", "Sc"], "cartesian_positions_angstrom": [[-5.985, 5.174, -16.807], [-4.043, 7.61, -16.807], [1.277, 4.272, -16.559], [-1.235, 6.016, -16.645], [-0.768, 1.091, -16.643], [-3.283, 2.826, -16.555], [-1.764, 8.386, -15.257], [-4.254, 10.07, -15.258], [-3.605, 5.286, -15.243], [-6.423, 7.492, -15.24], [-1.002, 3.551, -14.653], [1.006, 6.388, -14.658], [-4.097, 7.595, -13.771], [-5.931, 5.182, -13.771], [-1.611, 6.235, -13.654], [-0.391, 0.866, -13.653], [-3.933, 3.079, -13.384], [1.934, 4.022, -13.381], [-3.672, 5.329, -12.42], [-6.356, 7.448, -12.418], [-0.223, 4.66, -12.288], [-1.778, 2.442, -12.287], [-2.064, 8.313, -12.209], [-3.948, 10.138, -12.21], [-0.028, 5.72, -10.056], [2.04, 7.056, -10.056], [-6.084, 6.984, -10.002], [-3.944, 5.791, -10.004], [-1.977, 7.24, -9.953], [-4.037, 11.21, -9.954], [-1.993, 2.82, -8.049], [-0.012, 4.277, -8.05], [1.959, 2.814, -8.041], [-3.963, 4.283, -8.042], [-1.97, 8.583, -7.956], [-4.047, 9.866, -7.958], [-2.007, 7.095, -6.02], [-6.02, 7.095, -6.02], [2.007, 7.095, -6.02], [-4.013, 5.676, -6.02], [-8.027, 5.676, -6.02], [0.0, 5.676, -6.02], [-4.013, 4.257, -4.013], [-4.013, 9.932, -4.013], [0.0, 4.257, -4.013], [-2.007, 8.514, -4.013], [-6.02, 8.514, -4.013], [-2.007, 2.838, -4.013], [-2.007, 7.095, -2.007], [-6.02, 7.095, -2.007], [2.007, 7.095, -2.007], [-4.013, 5.676, -2.007], [-8.027, 5.676, -2.007], [0.0, 5.676, -2.007], [-4.013, 4.257, 0.0], [-4.013, 9.932, 0.0], [0.0, 4.257, 0.0], [-2.007, 8.514, 0.0], [-6.02, 8.514, 0.0], [-2.007, 2.838, 0.0], [-2.007, 7.095, 2.007], [-6.02, 7.095, 2.007], [2.007, 7.095, 2.007], [-4.013, 5.676, 2.007], [-8.027, 5.676, 2.007], [0.0, 5.676, 2.007], [-4.013, 4.257, 4.013], [-4.013, 9.932, 4.013], [0.0, 4.257, 4.013], [-2.007, 8.514, 4.013], [-6.02, 8.514, 4.013], [-2.007, 2.838, 4.013], [-2.007, 7.095, 6.02], [-6.02, 7.095, 6.02], [2.007, 7.095, 6.02], [-4.013, 5.676, 6.02], [-8.027, 5.676, 6.02], [0.0, 5.676, 6.02], [-0.036, 4.189, 7.96], [2.041, 2.904, 7.96], [-3.966, 9.959, 8.045], [-2.057, 2.812, 8.045], [-4.028, 4.277, 8.053], [-1.995, 8.494, 8.053], [-0.026, 5.531, 9.96], [-5.994, 7.238, 9.961], [-7.961, 5.788, 10.01], [1.939, 6.982, 10.011], [-1.974, 7.053, 10.062], [-4.043, 5.717, 10.063], [0.062, 4.459, 12.219], [-6.083, 8.307, 12.221], [-1.779, 8.112, 12.297], [-4.237, 4.654, 12.296], [-3.675, 10.998, 12.428], [-2.345, 1.766, 12.431], [-2.081, 4.016, 13.394], [-3.936, 8.747, 13.39], [-0.392, 6.535, 13.667], [-5.626, 6.227, 13.665], [2.094, 5.175, 13.784], [-0.086, 1.911, 13.786], [-3.008, 6.383, 14.672], [-1.0, 9.22, 14.665], [-2.411, 1.807, 15.258], [-3.607, 10.953, 15.256], [-0.242, 4.385, 15.272], [-5.773, 8.376, 15.271], [-3.28, 8.496, 16.575], [-2.737, 4.267, 16.573], [-0.767, 6.756, 16.662], [-5.251, 6.004, 16.66], [2.037, 5.16, 16.823], [-0.026, 1.924, 16.824], [1.632, 7.395, 18.305], [-3.634, 11.039, 18.304], [-1.0, 9.217, 17.999], [-0.345, 4.474, 18.248], [-5.672, 8.285, 18.247], [-3.009, 6.38, 18.246], [-2.736, 4.071, 19.823], [0.007, 2.129, 19.804], [-5.287, 5.846, 19.784], [-0.73, 6.91, 19.784], [2.005, 4.955, 19.803], [-3.276, 8.69, 19.824], [1.667, 7.31, 21.354], [-3.665, 11.125, 21.355], [-0.999, 9.215, 21.361], [-0.377, 4.562, 21.302], [-5.636, 8.2, 21.3], [-3.01, 6.379, 21.606]]}}], "notes_on_the_results": {"notes": ["the search could add or remove atoms at the chemical potentials given, as if from a reservoir, and the interface energy includes what that gained; had the two crystals been their only source, with pure elements left over, the same cells would give 0.87 J/m², or less if those elements reacted in turn"]}, "run_times": ["structure search with the learned potential PET-MAD, 2 runs (88 to 132 atoms): 406 to 448 s each on 16 vCPUs (AMD EPYC).", "r²SCAN relaxation in our DFT code, 2 runs (88 to 132 atoms): 92 to 121 s each on 16 vCPUs (AMD EPYC).", "r²SCAN single point in our DFT code (88 atoms): 411 s on 16 vCPUs (AMD EPYC).", "r²SCAN single point in our DFT code (132 atoms): 329 s on 16 vCPUs (Intel Xeon)."]}